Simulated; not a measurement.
{"formula": "Ho3GaS6", "space_group": "Cmc2_1", "property": "band gap under pressure", "method": {"name": "r²SCAN, from cells of slightly less and more volume with the shape and atoms relaxed, at 0 K", "program": "our DFT code", "known_error": "In our tests of r²SCAN on nine mostly stiff crystals without moments, the gap's dE/d ln V was on average 1.0 eV from the measured one and its dE/dP 7 meV per GPa, though a soft crystal's error per GPa can be many times that; none of those tests used our PAW files with 4f in the core."}, "notes": ["With 4f held in the core, the band edges are those of the other electrons, and the real crystal may have a 4f level between them.", "The remaining notes are on the crystal's structure and ground state.", "Ho is calculated as trivalent, with its 4f electrons held in the core, so their moment and levels are left out. Its PAW file is pslibrary's, regenerated with an added f projector that was set by agreement with VASP.", "The gap in r²SCAN is usually too narrow, but the 4f levels that are left out, above all Pr's and Tb's, can really lie inside a wide gap, and make the real one narrower still."], "caution": "Some of these results are doubtful; see the notes after them.", "values": {"gap_slope_with_pressure_meV_per_GPa": null, "gap_slope_with_log_volume_eV": null, "least_direct_gap_slope_with_log_volume_eV": 2.52, "hydrostatic_bulk_modulus_GPa": 71.8}, "structure": {"cell": {"a": 10.622, "b": 13.193, "c": 6.415}, "sites": [["Ho", "4a", 0, 0.0978, 0], ["Ho", "8b", 0.1848, 0.4006, 0.0896], ["Ga", "4a", 0, 0.299, 0.626], ["S", "4a", 0, 0.2826, 0.275], ["S", "4a", 0, 0.4595, 0.7714], ["S", "8b", 0.1627, 0.0307, 0.2936], ["S", "8b", 0.1656, 0.2325, 0.8054]], "relaxed_in": "r²SCAN", "starting_structure": "a calculated one from the Materials Project"}, "ground_state": {"method": "r²SCAN", "program": "our DFT code", "energy_above_hull_meV_per_atom": 0, "band_gap_eV": 2.49, "magnetic_order_without_4f_moments": "none"}, "notes_on_the_results": {"notes": ["With 2% less and more volume (steps of 0.02 in ln V), and the shape and atoms relaxed, the pressure changes by +1.50 and −1.38 GPa, which is a bulk modulus of 71.8 GPa. Each 1% of volume changes a by 0.29%, b by 0.41% and c by 0.29%.", "The r²SCAN gap changes by −52 meV when squeezed and by +44 meV when stretched. Those make no single slope, as the bottom of the conduction bands moves to another k-point when stretched. The squeezed side alone gives a dE/d ln V of 2.62 eV and the stretched side 2.21, and neither counts as a result.", "The least direct gap changes by −52 meV when squeezed and by +49 meV when stretched, so its dE/d ln V is 2.52 eV and its dE/dP is −35.1 meV per GPa."]}, "run_times": {"this_property": ["Our DFT code, r²SCAN relaxation in a fixed cell, 6 runs (20 atoms, 90 k-points): from 21 s (1 step) to 60 s (5 steps) on 16 vCPUs (AMD EPYC), summing to 4.5 min.", "Our DFT code, r²SCAN single point with band energies, 3 runs (20 atoms, 24 k-points, bands at 25 k-points): 11 to 14 s each on 16 vCPUs (AMD EPYC), summing to 36 s.", "Together these used 81 vCPU-minutes."]}}